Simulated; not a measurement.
{"formula": "GaNb4Te4Se4", "space_group": "F-43m", "property": "band gap and magnetic moments under pressure", "method": {"name": "r²SCAN+rVV10, from cells of slightly less and more volume with the shape and atoms relaxed, at 0 K", "program": "dft", "known_error": "In our tests of r²SCAN on nine mostly stiff crystals without moments, the gap's dE/d ln V was on average 1.0 eV from the measured one and its dE/dP 7 meV per GPa, though a soft crystal's error per GPa can be many times that, and those tests say nothing of a magnet's slopes."}, "notes": ["The slopes leave out spin–orbit coupling, which can change them.", "The remaining notes are on the crystal's structure and ground state.", "r²SCAN+rVV10 can choose the wrong magnetic order, or give one to a crystal that really has none."], "caution": "Some of these results are doubtful; see the notes after them.", "values": {"gap_slope_with_pressure_meV_per_GPa": -16.5, "gap_slope_with_log_volume_eV": 1.01, "least_direct_gap_slope_with_log_volume_eV": 0.7, "log_moment_slope_with_log_volume": 1.31, "hydrostatic_bulk_modulus_GPa": 60.9}, "structure": {"cell": {"a": 10.959}, "sites": [["Ga", "4a", 0, 0, 0], ["Nb", "16e", 0.4024, 0.4024, 0.4024], ["Te", "16e", 0.1356, 0.1356, 0.1356], ["Se", "16e", 0.6303, 0.6303, 0.6303]], "relaxed_in": "r²SCAN+rVV10", "starting_structure": "a calculated one, made by putting other elements into a structure from the Materials Project or the Crystallography Open Database and relaxing it with the learned potential PET-OMat"}, "ground_state": {"method": "r²SCAN+rVV10", "program": "dft", "energy_above_hull_meV_per_atom": 0, "band_gap_eV": 0.3, "band_gap_with_spin_orbit_eV": 0.29, "magnetic_order": "ferromagnetic", "kind_of_order_is_decided_in_this_method": false}, "notes_on_the_results": {"notes": ["With 1% less and more volume (steps of 0.01 in ln V), and the shape and atoms relaxed, in the same magnetic order, the pressure changes by +0.63 and −0.59 GPa, which is a bulk modulus of 60.9 GPa.", "The r²SCAN+rVV10 gap changes by −10 meV when squeezed and by +10 meV when stretched, so dE/d ln V is 1.01 eV and dE/dP is −16.5 meV per GPa.", "The least direct gap changes by −7 meV when squeezed and by +7 meV when stretched, so its dE/d ln V is 0.70 eV and its dE/dP is −11.5 meV per GPa.", "The integral of the spin density's size, which is 0.11 μB per atom, changes by −1.26% when squeezed and by +1.36% when stretched, so d ln m/d ln V is 1.31. The net moment doesn't change.", "A slope of under 1 eV in the volume is within the method's error, so even its sign is unsure.", "The remaining notes are on the crystal's structure and ground state.", "The magnetic order is undecided, since the lowest states are too close to rank with confidence.", "A distortion to a lower symmetry strains the crystal by up to 1.2% and shifts atoms by up to 0.09 Å, which is averaged out in the structure that is given.", "In r²SCAN+rVV10, a gap as narrow as this crystal's is often half the real one, or less."]}, "run_times": {"this_property": ["r²SCAN+rVV10 relaxation in a fixed cell, 6 runs (13 atoms, 5×5×5 k-mesh, spin-polarised): from 21 s (1 step) to 86 s (6 steps) on 16 vCPUs (AMD EPYC), summing to 5.3 min.", "r²SCAN+rVV10 single point with band energies, 3 runs (13 atoms, 5×5×5 k-mesh, bands at 23 k-points, spin-polarised): 23 to 29 s each on 16 vCPUs (AMD EPYC), summing to 79 s.", "Together these used 1.8 vCPU-hours."]}}